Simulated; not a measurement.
{"film": "TiN", "face": "TiN(100)", "precursor": "Ti(N(CH3)2)3Cp", "co_reactants": ["N2H4"], "abbreviations": {"CpH": "cyclopentadiene, C5H6", "Cp": "cyclopentadienyl, C5H5"}, "about": "A calculated cycle of thermal atomic layer deposition (ALD), in growth on one face of the film itself, so it says nothing of nucleation on another material. Its values are calculated, and use a measurement only where they say so. The precursor and the process may never have been tried, and volatility wasn't calculated. * marks an adsorbed species, (g) a gas and (s) a solid. Formulas show which atoms are joined, and no multiple bonds.", "caveat": "In rev-vdW-DF2's tests of this slab with Cl, CO and an adatom, a finer k-mesh than the energies' moved an energy of adsorption by up to 0.03 eV (1.4%), a wider cell (where the site was the same) by 0.010 eV (0.5%), and more held layers by 0.12 eV (6.2%), where the percentages are of those energies' mean size. Its low work function can bring the program's warning of density in the vacuum, but 7.5 Å more vacuum moved the energies of NH₃, NH₂ and Br by under 0.001 eV (0.1% of their binding). Vibrations are taken on a rigid slab, so by the reduced mass the stretch of a bond to one of its N, other than H's, can be a quarter or more too low.", "series": ["Thermal ALD on TiN(100) with N2H4, in which the metal's precursor changes", "Thermal ALD on TiN(100) from Ti(N(CH3)2)3Cp, in which the co-reactant changes", "Thermal ALD from Ti(N(CH3)2)3Cp and N2H4, in which the film or its face changes"], "conditions": "Ti(N(CH3)2)3Cp at 10 Pa for 2 s, then N2H4 at 100 Pa for 10 s, each followed by 5 s in vacuum.", "method": {"slab": "The slab was cut from the crystal at rev-vdW-DF2's lattice (a = 4.230 Å), and is 6.4 Å thick, with its lowest 50% of atoms held and N and Ti outermost. In rev-vdW-DF2 it had the lowest surface energy of 6 endings with the film's own formula, of 6 low-index faces that aren't polar, each in its smallest cell.", "dft": "Plane-wave PAW DFT in our DFT code. Each adsorbed fragment and each step was calculated alone on a slab about 11 to 14 Å wide. Learned potentials proposed poses and paths, and rev-vdW-DF2 gave the structures and the adsorbates' harmonic vibrations. r²SCAN+rVV10, optB88-vdW and RPBE are single points on those. optB88-vdW is close kin to rev-vdW-DF2, so their agreement shows little. RPBE has no dispersion, and can leave a molecule unbound on those structures, which acts as a false barrier to its landing, so its kinetics means little for bulky precursors.", "network": "The steps were listed by rule: the loss of each ligand, the scissions of small fragments, chosen transfers of H and of ligands, and the ways to volatile products. A step outside that list may be faster. A metal complex or silane that any of our cycles doses is taken only in the pose in which it lands, even where a step makes it on the face. Some have a form that is lower by 0.2 to about 2 eV, so such a step can be far too slow. A larger ligand breaks down only by the one or two routes that a rough search with the learned potential PET-MAD found easiest, and takes H in one order. That choice matters: for one Ru precursor, adding other cycles' carbon fragments cut the growth 7 to 600 times, and the precursor's own deposition thousands of times. On a nitride the metal can also take one NH3, or a fragment of it, which may have fewer H as ligands leave. It keeps that while its other ligands leave in one assumed order. The metal and its N then join a nitride as at a kink, bare or with one adsorbed O, or in the further run with one halogen, and nitrides can grow in every run. No N bridges two adsorbed metal atoms, and the slab's own N can be bonded to, but leaves only by way of the solid. An amine or a hydrazine gives the metal N only by breaking on the face. For crowding, species with only N, H and the metal count as a co-reactant's, whichever reactant brought their N.", "rates": "Harmonic transition-state theory, on the adsorbates' own modes less a saddle's lowest, with those under 50 cm⁻¹ raised to that, and ideal gases with their full entropy. There's no tunnelling, and equivalent paths count once. Diffusion and a molecule's landing in its adsorbed state are assumed to have no barrier. An atom joins or leaves a solid, with no barrier, as a bare adatom. On a flat face a lone one usually lies well above the solid, so the last ligand may leave more easily at a real step or island. A metal atom can also do so with one of the face's O, as at a kink, and in a further run with one halogen. Either can give etching, which may or may not be real. Where DFT's layers of a compound film's own elements, or of Al or Zn, gather into islands, atoms also pass straight between those and the solids, which can speed etching as well as growth, though a step's values are a lone adatom's. Other atoms first have to leave theirs.", "simulation": "Our own mean-field rate equations, with 15 sites a nm² and nothing fitted to measurements, ran from the clean face for up to 100 cycles. Residues can go on building up for thousands, so even a growth that isn't marked as still changing may later fall, or stop. By-products never return, one with a metal, Si or B but no C or H leaves no faster than its vapour pressure in that functional allows (where it isn't also a reactant, and the calculated solids and 100 Pa of O2 can make it up; RPBE's is often many powers of ten above the others', and can give false etching), and the face keeps its structure. In a cycle, residues stay on top and block the face, and a solid that their chemical potentials favour is only noted. The precursor was also run by itself, on the steps that all its cycles on this face share, and once more with its metal's carbides, nitrides, oxides and phosphides free to grow and one atomic layer of the film within reach. Any carbon of its own can also become graphite, with no barrier, in a third such run, and in no other. In those three its own O, and its N except on a nitride, are crowded as its other fragments are. No other solid has a surface of its own, so the model can miss the growth of an oxide that ends a real window. The cycles ended sooner only where they repeated exactly, or were very slow to integrate. Any others are marked as still changing if their deposit varied by over 5% plus 0.005 atoms a nm² in the last 30, unless they swing. A swing's mean can depend on the time steps. The metal and each calculated compound of the film's two elements can grow, with no barrier to nucleation or to mixing, though a bare metal atom reaches a compound only through its pure solid, and one atomic layer of the earlier film can react in each cycle, or in the whole of a reactant's run by itself. Many windows rest on that depth. Bare foreign adatoms that are under 1e-20 a site name no solid, unless the face also holds islands of them, or bare carbon chains.", "crowding": "A fragment's binding weakens as in DFT's layers of it, or of one with the same two or more atoms other than H, and steeply beyond the densest, which a small cell can make too sharp for a large ligand. Any other, and NH3, is raised by the layer's spreading pressure times its van der Waals footprint, and if it's volatile by at most its binding. Any attraction in DFT's layers is left out, unless single atoms gather into islands. A gas with a calculated vapour pressure counts as volatile above 1e-4 Pa, a sharp switch that can itself start or stop the growth. Only this cycle's own layers lend their curves, so another cycle on this face may crowd the same fragment differently. A molecule that may lie on top of the layer takes almost no room, so one that evaporates slowly can pile up past a layer. A metal complex's saddle is raised as its reactants are, and any other by the mean of its two sides. There are no hydrogen bonds between unlike species, so NH3 and H2O are hindered too much. In 5678 of our rev-vdW-DF2 calculations of a fragment or a saddle in a layer of another, made after this rule was chosen, the mean rise was 0.52 eV, and 0.80 eV by this rule, whose mean error was 0.50 eV (77% of the rises' mean size). 40% of those layers were of O, CO, Cl or F, and 75% on pure metals. A full layer can jam, since a step's products need their whole size in it, which can give a false lack of growth. Growth can be very sensitive to those sizes: making one residue 7% smaller cut one cycle's a hundredfold, and giving fragments that differ only in H their own sizes, in place of one, moved some onsets by over 200 K, in several functionals alike. The model also assumes that H crowds only H, that bare metal atoms crowd only each other, that a co-reactant's own O, N, halogen, Si, B, Al or Zn species crowd only each other (but for O beside a halide or oxide precursor), and that all the rest crowd each other. In DFT's layers those groups do crowd each other. The assumption stands in for a real layer's defects and for reactions on top of it, so the groups' amounts can add up to more than a real face holds. One further run has a single group. Where a layer was calculated in two cells, and its lone fragment binds more strongly in the wider one than in the narrower, that gain is left out, as is any smaller repulsion."}, "checks_against_measurements": ["This model missed our pass mark against published processes (70% of each outcome right, and temperatures within 50 K, better than guessing their median and 75% in order). So did an earlier version, whose cases guided its changes. It ran at its own doses, on flat faces, and is fitted to no case, but wasn't built blind to any. Growth counted, self-limited or not, at any temperature that the paper tried, unless one foreign solid stayed favoured. The figures are rev-vdW-DF2's. Its new cases are too few for a pass. Of 6 processes that grew the metal, it grew it in 3, but all of those are just old cases with one more dose. In 6 that grew an oxide or a nitride, it grew no metal, but nothing else either. For 7 precursors, its temperatures of decomposition were a mean 219 K from the published ones (42% of the absolute temperature; +162 K with its sign), or 120 K (23%; +40 K) if their carbon can become graphite, against 85 K for guessing their median. Many of the published ones are only upper bounds, and one is disputed. On the old cases, which are no test of the changes, it grew the metal in 19 of the 24 that did (RPBE in 4, and rev-vdW-DF2 in 2 if every adsorbate crowds every other), and wrongly in 3 of the 11 that didn't. It was off by 78 K (16%; +58 K) in 18 lowest reported temperatures of growth, against 47 K for guessing, and by 267 K (50%; +255 K) in 8 of decomposition, or 126 K (24%; +37 K) with graphite, against 86 K. Temperatures outside 50 to 650 °C count as those ends, and without graphite 9 of the 15 precursors didn't decompose below 650 °C. Most of the processes that grew the metal burn the ligands of Ru, Rh or Ir, and none confirms the model's growth from a chloride, or of a silicide or an aluminide.", "The model also missed our pass mark on published processes for Co, Cu, Ni, Pt, W and four nitrides, with no silicide or aluminide among them. They were listed beforehand, but the model was then changed after runs on closely related cycles, and a few weren't calculated. In rev-vdW-DF2 it grew the metal in 13 of 15 that did (7 if every adsorbate crowds every other, and 4 in RPBE), though two of those were only a Cu precursor's own decomposition. The count stayed at 13 until more of nitrogen's steps were added, which made it 14, but that came after these results had been seen, so the gain is no test. It grew the metal in just 2 of 12 more that had been set aside as poorer tests. It grew a conducting nitride in 2 of 10 that did, and only from 450 °C. Of 28 that gave an oxide, another nitride or nothing, it wrongly grew the conductor in 11 (4 with that crowding), and nothing in 14. With O₂ or O₃ as the only co-reactant, all 12 processes of Co, Cu, Ni and W really gave oxides, but it gave the metal in 7. It was off by a mean 122 K (23% of the absolute temperature; +89 K with its sign) in 11 lowest reported temperatures of growth, most of all on the nitrides, against 79 K for guessing their median. In 11 temperatures of decomposition, many only bounds and none on Cu or Ni, it was off by 264 K (51%; +264 K), or 135 K (26%; +84 K) with graphite, against 66 K. Those figures count as 650 °C the 2 that didn't grow below that, and the 7 that didn't decompose (1 with graphite).", "Against the tabulated enthalpies of 26 whole reactions of 12 precursors (halides, carbonyls and RuO₄), for each molecule of precursor, the mean absolute error was 1.57 eV (47% of the mean size) in rev-vdW-DF2, 1.59 (47%) in r²SCAN+rVV10, 1.94 (57%) in optB88-vdW and 1.76 (52%) in RPBE. Every one was too far uphill in every method, so the methods' spread doesn't show this error. VASP repeated three of them in all but RPBE, and was a further 0.05 to 0.36 eV uphill (2% to 13% of the error). In rev-vdW-DF2, 93 differences between them of over 0.3 eV (5.1 on average) were 15% off, and 95% had the right sign. So rev-vdW-DF2 missed our pass mark (0.5 eV and 15%). For 3 that burn two precursors' ligands, the mean absolute error was 5.53 eV (8.9% of the mean size) in rev-vdW-DF2, 4.46 (7.1%) in r²SCAN+rVV10, 5.67 (9.1%) in optB88-vdW and 4.88 (7.8%) in RPBE. So rev-vdW-DF2 missed our pass mark (the same).", "Against 15 barriers of small molecules on Ru, Rh, Ir and NiAl, derived from measurements (three are those of functionals that match molecular beams, one of them RPBE), the mean absolute error was 0.41 eV (46% of the mean size) in rev-vdW-DF2, 0.50 (55%) in r²SCAN+rVV10, 0.35 (39%) in optB88-vdW and 0.16 (18%) in RPBE. On average rev-vdW-DF2 put the 7 from the gas 0.56 eV (77%) too low, the 5 splittings on the surface 0.29 eV (31%) too low and the 3 recombinations 0.28 eV (22%) too high. In rev-vdW-DF2, 29 differences between them of over 0.2 eV (0.87 on average) were 58% off, and 86% had the right sign. So rev-vdW-DF2 missed our pass mark (0.2 eV and 25%, with differences under 50% off and 85% right in sign). RPBE met it. Trends between faces are barely tested. No measured case had a halogen, a precursor or a large ligand, or was on Mo or a silicide.", "Against 9 binding energies of H, O and small molecules on Ru, Rh and Ir, derived from measurements, the mean absolute error was 0.33 eV (29% of the mean size) in rev-vdW-DF2, 0.49 (43%) in r²SCAN+rVV10, 0.33 (29%) in optB88-vdW and 0.29 (25%) in RPBE. In rev-vdW-DF2, all of them were too strong. RPBE's error is mostly that of NH₃ and two alkanes, which it binds too weakly or not at all. In rev-vdW-DF2, 7 differences between them of over 0.2 eV (0.61 on average) were 25% off, and 100% had the right sign. So rev-vdW-DF2 missed our pass mark (0.2 eV and 25%, with differences under 50% off and 85% right in sign). Trends between faces are barely tested. No measured case had a halogen, a precursor or a large ligand, or was on Mo or a compound."], "this_network": {"fragments": 113, "steps": {"with a saddle": 196, "with no saddle on their lowest proposed path": 3, "with an estimated top": 12, "left out for want of a value": 2}, "layers": 15, "left_out": ["Ti(N(CH3)2)3(NH3)(Cp)* → Ti(HN(CH3)2)(N(CH3)2)2(NH2)(Cp)*", "Ti(N(CH3)2)3(NH3)(Cp)* → Ti(N(CH3)2)3(NH2)(Cp)* + H*"]}, "how_steps_are_given": "Each functional's list is the reaction energy and the barrier (electronic, in eV), and log10 of the rate constant per second at 200, 300 and 400 °C. All are for the bare face, and count from reactants that lie apart, so crowding changes them. A rate is the constant times each reactant's coverage, and a landing's is for one site at its dose's pressure. The bonds and the prefactor are rev-vdW-DF2's, and the prefactor goes with the electronic barrier at 300 °C. The lists of fastest steps rank only scissions, chosen transfers and desorption, and not additions or most other reverse steps, which may be faster.", "cycle": {"simulation": "rev-vdW-DF2's at 350 °C", "outcome": "self-limited growth", "its last cycle's balance for each Ti atom, to two figures, without traces but with side reactions, which an endless supply of gas can make huge": "Ti(N(CH3)2)3Cp(g) + 1.1e+07 N2H4(g) → TiN(s) + CpH(g) + 0.93 HN(CH3)2(g) + 2.1 CH3NCH2(g) + 17000 NHNH(g) + 0.73 H2(g) + 3.8e+06 N2(g) + 1.5e+07 NH3(g)", "route": "One closed route along that cycle's net flows, for one unit of TiN. Others run beside it, so its net reaction needn't be the balance.", "net": {"reaction": "Ti(N(CH3)2)3Cp(g) + N2H4(g) → TiN(s) + CpH(g) + HN(CH3)2(g) + 2 CH3NCH2(g) + 1/2 H2(g) + NH3(g)", "electronic energy, and free energy at 200, 300 and 400 °C with each gas at 1 bar, in eV": {"rev-vdW-DF2": [-0.13, -3.03, -3.56, -4.08], "r²SCAN+rVV10": [0.07, -2.84, -3.36, -3.88], "optB88-vdW": [-0.07, -2.97, -3.5, -4.01], "RPBE": [-0.74, -3.64, -4.17, -4.69]}, "agreement": "The functionals agree on the sign at 300 °C, where they differ by up to 0.81 eV, or 22% of its mean size."}, "doses": [{"dose": "Ti(N(CH3)2)3Cp", "sum": "Ti(N(CH3)2)3Cp(g) + (Cp)* → Ti(N(CH3)2)(Cp)* + CpH(g) + 2 CH3NCH2(g) + 1/2 H2(g)", "steps": [{"step": "Ti(N(CH3)2)3Cp(g) → Ti(N(CH3)2)3(Cp)*", "rev-vdW-DF2": [-1.11, 0.0, 3.7, 3.6, 2.3], "r²SCAN+rVV10": [-1.83, 0.0, 3.7, 3.7, 3.6], "optB88-vdW": [-1.47, 0.0, 3.7, 3.7, 3.6], "RPBE": [1.8, 1.8, -25.6, -22.0, -19.5]}, {"step": "Ti(N(CH3)2)3(Cp)* → Ti(N(CH3)2)3* + (Cp)*", "rev-vdW-DF2": [-1.22, 7.3, 8.4, 9.2], "r²SCAN+rVV10": [-0.95, 0.87, 4.7, 6.3, 7.4], "optB88-vdW": [-1.16, 0.65, 7.0, 8.2, 9.0], "RPBE": [-1.41, 0.46, 9.1, 9.9, 10.5], "bonds_at_the_saddle": "Ti–C 2.30 Å", "log10_prefactor": 13.9}, {"step": "Ti(N(CH3)2)3* → Ti(N(CH3)2)2* + N(CH3)2*", "rev-vdW-DF2": [0.78, 1.6, -3.1, -0.2, 1.8], "r²SCAN+rVV10": [0.65, 1.61, -3.3, -0.3, 1.7], "optB88-vdW": [0.73, 1.57, -2.8, 0.0, 2.0], "RPBE": [0.68, 1.46, -1.7, 1.0, 2.9], "bonds_at_the_saddle": "Ti–N 3.43 Å", "log10_prefactor": 13.8}, {"step": "Ti(N(CH3)2)2* + (Cp)* → Ti(N(CH3)2)2(Cp)*", "note": "Its top is the highest of several saddles.", "rev-vdW-DF2": [-0.92, 9.1, 9.6, 10.0], "r²SCAN+rVV10": [-0.88, 0.31, 8.6, 9.2, 9.6], "optB88-vdW": [-0.86, 0.24, 9.3, 9.7, 10.1], "RPBE": [-0.72, 0.42, 7.4, 8.2, 8.7], "bonds_at_the_saddle": "Ti–C 3.11 Å", "log10_prefactor": 11.9}, {"step": "Ti(N(CH3)2)2(Cp)* → Ti(N(CH3)2)(Cp)* + N(CH3)2*", "rev-vdW-DF2": [0.55, 1.32, 0.2, 2.6, 4.3], "r²SCAN+rVV10": [0.49, 1.26, 0.8, 3.1, 4.7], "optB88-vdW": [0.53, 1.28, 0.6, 2.9, 4.6], "RPBE": [0.03, 0.98, 3.8, 5.5, 6.8], "bonds_at_the_saddle": "Ti–N 3.61 Å", "log10_prefactor": 14.2}, {"step": "N(CH3)2* → CH3NCH2* + H*", "times": "2", "rev-vdW-DF2": [1.05, 1.05, 2.9, 4.5, 5.7], "r²SCAN+rVV10": [1.1, 1.1, 2.2, 3.9, 5.2], "optB88-vdW": [1.01, 1.01, 3.1, 4.7, 5.8], "RPBE": [1.11, 1.14, 1.1, 3.1, 4.4], "bonds_at_the_saddle": "C–H 2.22 Å", "log10_prefactor": 13.7}, {"step": "(Cp)* + H* → CpH*", "rev-vdW-DF2": [0.28, 0.88, 3.3, 5.0, 6.1], "r²SCAN+rVV10": [0.53, 1.11, 0.8, 2.9, 4.4], "optB88-vdW": [0.34, 1.01, 1.9, 3.8, 5.1], "RPBE": [0.14, 0.83, 3.8, 5.4, 6.5], "bonds_at_the_saddle": "C–H 1.39 Å", "log10_prefactor": 12.7}, {"step": "CpH* → CpH(g)", "rev-vdW-DF2": [0.69, 0.69, 9.7, 10.8, 11.5], "r²SCAN+rVV10": [0.83, 0.83, 8.1, 9.5, 10.4], "optB88-vdW": [0.8, 0.8, 8.5, 9.8, 10.7], "RPBE": [-0.31, 0.0, 13.0, 13.1, 13.1], "log10_prefactor": 16.8}, {"step": "CH3NCH2* → CH3NCH2(g)", "times": "2", "rev-vdW-DF2": [1.04, 1.04, 6.4, 8.1, 9.3], "r²SCAN+rVV10": [1.16, 1.16, 5.1, 7.0, 8.4], "optB88-vdW": [1.13, 1.13, 5.5, 7.3, 8.7], "RPBE": [0.27, 0.27, 13.0, 13.1, 13.1], "log10_prefactor": 17.3}, {"step": "2 H* → H2*", "times": "1/2", "rev-vdW-DF2": [-0.61, 0.27, 9.3, 9.9, 10.3], "r²SCAN+rVV10": [-0.36, 0.49, 7.0, 8.0, 8.7], "optB88-vdW": [-0.51, 0.43, 7.6, 8.5, 9.1], "RPBE": [-0.54, 0.39, 8.1, 8.9, 9.4], "bonds_at_the_saddle": "H–H 1.19 Å", "log10_prefactor": 12.3}, {"step": "H2* → H2(g)", "times": "1/2", "rev-vdW-DF2": [0.12, 0.12, 13.0, 13.1, 13.1], "r²SCAN+rVV10": [0.17, 0.17, 12.6, 12.7, 12.8], "optB88-vdW": [0.13, 0.13, 13.0, 13.1, 13.1], "RPBE": [-0.07, 0.0, 13.0, 13.1, 13.1], "log10_prefactor": 14.1}]}, {"dose": "N2H4", "sum": "Ti(N(CH3)2)(Cp)* + N2H4(g) → TiN(s) + (Cp)* + HN(CH3)2(g) + NH3(g)", "steps": [{"step": "N2H4(g) → N2H4*", "rev-vdW-DF2": [-1.09, 0.0, 5.2, 5.1, 5.1], "r²SCAN+rVV10": [-1.19, 0.0, 5.2, 5.1, 5.1], "optB88-vdW": [-1.13, 0.0, 5.2, 5.1, 5.1], "RPBE": [-0.27, 0.0, 3.2, 2.9, 2.8]}, {"step": "Ti(N(CH3)2)(NH2)(Cp)* → Ti(N(CH3)2)Cp(NH)* + H*", "rev-vdW-DF2": [0.34, 0.93, 4.2, 5.6, 6.7], "r²SCAN+rVV10": [0.18, 0.97, 3.8, 5.3, 6.4], "optB88-vdW": [0.24, 0.99, 3.5, 5.1, 6.3], "RPBE": [0.98, 3.6, 5.2, 6.3], "bonds_at_the_saddle": "N–H 1.38 Å", "log10_prefactor": 13.9}, {"step": "Ti(N(CH3)2)Cp(NH)* → Ti(N(CH3)2)CpN* + H*", "rev-vdW-DF2": [0.98, 1.54, -2.3, 0.3, 2.2], "r²SCAN+rVV10": [0.81, 1.58, -2.8, 0.0, 1.9], "optB88-vdW": [0.86, 1.59, -2.9, -0.2, 1.8], "RPBE": [0.9, 1.61, -3.1, -0.3, 1.7], "bonds_at_the_saddle": "N–H 1.40 Å", "log10_prefactor": 13.8}, {"step": "Ti(N(CH3)2)CpN* → TiCpN* + N(CH3)2*", "rev-vdW-DF2": [1.38, 1.75, -4.8, -1.6, 0.7], "r²SCAN+rVV10": [1.29, 1.82, -5.6, -2.3, 0.1], "optB88-vdW": [1.35, 1.72, -4.5, -1.4, 0.8], "RPBE": [0.89, 1.59, -3.1, -0.2, 1.8], "bonds_at_the_saddle": "Ti–N 3.19 Å", "log10_prefactor": 13.8}, {"step": "TiCpN* → TiN* + (Cp)*", "rev-vdW-DF2": [1.47, 1.58, -3.3, -0.4, 1.6], "r²SCAN+rVV10": [1.69, 1.73, -5.0, -1.8, 0.4], "optB88-vdW": [1.43, 1.55, -3.0, -0.2, 1.8], "RPBE": [1.84, 2.0, -7.8, -4.2, -1.6], "bonds_at_the_saddle": "Ti–C 3.13 Å", "log10_prefactor": 13.4}, {"step": "N(CH3)2* + N2H4* → HN(CH3)2* + NH2NH*", "rev-vdW-DF2": [0.0, 13.0, 13.1, 13.1], "r²SCAN+rVV10": [-0.29, 0.0, 13.0, 13.1, 13.1], "optB88-vdW": [-0.27, 0.0, 13.0, 13.1, 13.1], "RPBE": [-0.25, 0.0, 13.0, 13.1, 13.1], "bonds_at_the_saddle": "N–H 1.24 Å, N–H 1.39 Å", "log10_prefactor": 13.1}, {"step": "HN(CH3)2* → HN(CH3)2(g)", "rev-vdW-DF2": [1.03, 1.03, 6.9, 8.6, 9.7], "r²SCAN+rVV10": [1.15, 1.15, 5.6, 7.5, 8.8], "optB88-vdW": [1.12, 1.12, 5.9, 7.7, 9.0], "RPBE": [0.19, 0.19, 13.0, 13.1, 13.1], "log10_prefactor": 17.6}, {"step": "NH2NH* → NH2* + NH*", "rev-vdW-DF2": [-0.65, 0.89, 4.9, 6.4, 7.5], "r²SCAN+rVV10": [-0.89, 0.86, 5.2, 6.7, 7.8], "optB88-vdW": [-0.81, 0.81, 5.8, 7.2, 8.2], "RPBE": [-0.97, 0.84, 5.4, 6.9, 7.9], "bonds_at_the_saddle": "N–N 1.97 Å", "log10_prefactor": 14.3}, {"step": "TiN* → TiN(s), as at a kink, with no saddle by assumption", "reaction_energy_eV": {"rev-vdW-DF2": -4.02, "r²SCAN+rVV10": -4.18, "optB88-vdW": -3.94, "RPBE": -3.71}}, {"step": "NH* + H* → NH2*", "rev-vdW-DF2": [-1.2, 0.41, 8.1, 8.9, 9.4], "r²SCAN+rVV10": [-1.07, 0.6, 6.0, 7.2, 8.0], "optB88-vdW": [-1.07, 0.58, 6.2, 7.4, 8.1], "RPBE": [-1.09, 0.59, 6.2, 7.3, 8.1], "bonds_at_the_saddle": "N–H 1.49 Å", "log10_prefactor": 12.5}, {"step": "Ti(N(CH3)2)(Cp)* + NH2* → Ti(N(CH3)2)(NH2)(Cp)*", "rev-vdW-DF2": [-1.15, 0.24, 8.8, 9.2, 9.6], "r²SCAN+rVV10": [-1.08, 0.2, 9.2, 9.6, 9.9], "optB88-vdW": [-1.1, 0.25, 8.6, 9.1, 9.4], "RPBE": [-0.88, 0.42, 6.8, 7.6, 8.2], "bonds_at_the_saddle": "Ti–N 3.08 Å", "log10_prefactor": 11.3}, {"step": "NH2* + H* → NH3*", "rev-vdW-DF2": [-0.78, 0.28, 8.8, 9.4, 9.8], "r²SCAN+rVV10": [-0.55, 0.47, 6.7, 7.7, 8.3], "optB88-vdW": [-0.64, 0.44, 7.1, 8.0, 8.6], "RPBE": [-0.67, 0.43, 7.2, 8.1, 8.7], "bonds_at_the_saddle": "N–H 1.51 Å", "log10_prefactor": 11.8}, {"step": "NH3* → NH3(g)", "rev-vdW-DF2": [0.86, 0.86, 7.0, 8.4, 9.3], "r²SCAN+rVV10": [0.93, 0.93, 6.2, 7.7, 8.8], "optB88-vdW": [0.89, 0.89, 6.7, 8.1, 9.1], "RPBE": [0.37, 0.37, 12.2, 12.7, 13.0], "log10_prefactor": 15.9}]}]}, "competing_reactions": {"fastest_steps_of_each_reactant_and_ligand": {"Ti(N(CH3)2)3(Cp)*": [{"step": "Ti(N(CH3)2)3(Cp)* → Ti(N(CH3)2)3Cp(g)", "rev-vdW-DF2": [1.11, 1.11, 11.3, 13.1, 13.1], "r²SCAN+rVV10": [1.83, 1.83, 3.7, 6.9, 9.1], "optB88-vdW": [1.47, 1.47, 7.5, 10.1, 11.8], "RPBE": [-1.8, 0.0, 13.0, 13.1, 13.1], "log10_prefactor": 22.9}, {"step": "Ti(N(CH3)2)3(Cp)* → Ti(N(CH3)2)3* + (Cp)*", "values": "as above"}, {"step": "Ti(N(CH3)2)3(Cp)* → Ti(cyclo[CCHCHCHCH])(N(CH3)2)3* + H*", "rev-vdW-DF2": [-0.49, 0.99, 5.3, 6.8, 7.9], "r²SCAN+rVV10": [-0.41, 1.3, 2.0, 4.1, 5.7], "optB88-vdW": [-0.54, 1.11, 4.0, 5.8, 7.1], "RPBE": [-0.51, 0.94, 5.8, 7.3, 8.3], "bonds_at_the_saddle": "C–H 1.41 Å", "log10_prefactor": 15.5}], "N2H4*": [{"step": "N(CH3)2* + N2H4* → HN(CH3)2* + NH2NH*", "values": "as above"}, {"step": "N2H4* → 2 NH2*", "rev-vdW-DF2": [-1.46, 0.41, 9.9, 10.5, 10.9], "r²SCAN+rVV10": [-1.8, 0.47, 9.2, 10.0, 10.5], "optB88-vdW": [-1.63, 0.35, 10.5, 11.0, 11.4], "RPBE": [-1.76, 0.4, 10.0, 10.6, 11.0], "bonds_at_the_saddle": "N–N 1.79 Å", "log10_prefactor": 14.1}, {"step": "N2H4* → N2H4(g)", "rev-vdW-DF2": [1.09, 1.09, 6.3, 8.1, 9.3], "r²SCAN+rVV10": [1.19, 1.19, 5.2, 7.2, 8.6], "optB88-vdW": [1.13, 1.13, 5.8, 7.7, 9.0], "RPBE": [0.27, 0.27, 13.0, 13.1, 13.1], "log10_prefactor": 17.7}], "N(CH3)2*": [{"step": "N(CH3)2* + N2H4* → HN(CH3)2* + NH2NH*", "values": "as above"}, {"step": "N(CH3)2* → CH3NCH2* + H*", "values": "as above"}], "(Cp)*": [{"step": "(Cp)* → cyclo[CCHCHCHCH]* + H*", "rev-vdW-DF2": [1.65, 2.11, -9.1, -5.4, -2.8], "r²SCAN+rVV10": [1.47, 2.15, -9.5, -5.7, -3.1], "optB88-vdW": [1.56, 2.19, -9.9, -6.1, -3.4], "RPBE": [1.68, 2.21, -10.1, -6.2, -3.5], "bonds_at_the_saddle": "C–H 1.62 Å", "log10_prefactor": 13.2}, {"step": "(Cp)* → CHCHCHCHCH*", "rev-vdW-DF2": [2.23, 2.43, -12.8, -8.4, -5.3], "r²SCAN+rVV10": [2.11, 2.42, -12.7, -8.3, -5.3], "optB88-vdW": [2.08, 2.4, -12.5, -8.2, -5.1], "RPBE": [2.05, 2.6, -14.6, -9.9, -6.6], "bonds_at_the_saddle": "C–C 2.18 Å", "log10_prefactor": 13.0}]}, "the_precursor_alone": {"about": "One dose and purge of the precursor on the clean face at 400 °C, in rev-vdW-DF2's simulation.", "gases_given_off_less_taken_up_per_nm2": {"CH3NCH2(g)": 0.71, "H2(g)": 0.35, "Ti(N(CH3)2)3Cp(g)": -0.3, "CpH(g)": 0.027}, "left_on_each_nm2": {"Ti(N(CH3)2)(Cp)*": 0.2, "Ti*": 0.062}, "one_of_its_routes": "Ti(N(CH3)2)3Cp(g) → Ti(N(CH3)2)(Cp)* + 2 CH3NCH2(g) + H2(g)", "steps": [{"step": "Ti(N(CH3)2)3Cp(g) → Ti(N(CH3)2)3(Cp)*", "values": "as above"}, {"step": "Ti(N(CH3)2)3(Cp)* → Ti(N(CH3)2)3* + (Cp)*", "values": "as above"}, {"step": "Ti(N(CH3)2)3* → Ti(N(CH3)2)2* + N(CH3)2*", "values": "as above"}, {"step": "Ti(N(CH3)2)2* + (Cp)* → Ti(N(CH3)2)2(Cp)*", "values": "as above"}, {"step": "Ti(N(CH3)2)2(Cp)* → Ti(N(CH3)2)(Cp)* + N(CH3)2*", "values": "as above"}, {"step": "N(CH3)2* → CH3NCH2* + H*", "times": "2", "values": "as above"}, {"step": "CH3NCH2* → CH3NCH2(g)", "times": "2", "values": "as above"}, {"step": "2 H* → H2*", "values": "as above"}, {"step": "H2* → H2(g)", "values": "as above"}]}, "by_thermodynamics": {"about": "Each reactant's most favourable overall reaction by itself or with the film, whatever its rate, among the calculated solids and this network's gases, by rev-vdW-DF2's free energy at 300 °C.", "Ti(N(CH3)2)3Cp": {"reaction": "Ti(N(CH3)2)3Cp(g) → TiN(s) + 21/4 C(s) + N2(g) + 23/4 CH4(g)", "electronic energy, and free energy at 200, 300 and 400 °C with each gas at 1 bar, in eV": {"rev-vdW-DF2": [-5.48, -9.45, -10.17, -10.88], "r²SCAN+rVV10": [-5.66, -9.63, -10.35, -11.06], "optB88-vdW": [-5.53, -9.5, -10.23, -10.93], "RPBE": [-5.72, -9.69, -10.42, -11.12]}, "agreement": "The functionals agree on the sign at 300 °C, where they differ by up to 0.25 eV, or 2% of its mean size."}, "N2H4": {"reaction": "N2H4(g) → 2 H2(g) + N2(g)", "electronic energy, and free energy at 200, 300 and 400 °C with each gas at 1 bar, in eV": {"rev-vdW-DF2": [-0.21, -1.88, -2.13, -2.38], "r²SCAN+rVV10": [-0.06, -1.73, -1.98, -2.23], "optB88-vdW": [-0.34, -2.0, -2.25, -2.51], "RPBE": [-0.4, -2.07, -2.32, -2.57]}, "agreement": "The functionals agree on the sign at 300 °C, where they differ by up to 0.34 eV, or 16% of its mean size."}}, "decomposition_in_the_gas": {"method": "Single points in Gaussian bases in our DFT code, on PBE0-D3(BJ) structures, for the single steps that a search with the learned potential OrbMol-v2 found likeliest. Saddles have transition-state theory's rates, and bonds that break without one a ceiling, from rejoining at every collision. The rates are for 10 Pa of the vapour in 100 Pa of N2, and are forward ones alone, so less is lost where the products rejoin. Surfaces, chains and routes of several steps aren't counted, and can be far faster. Against 5 measured rates of silanes' and aluminium alkyls' eliminations at high pressure, the rates were off by a mean factor of 18.1 in ωB97M-V, 19.8 in PBE0-D3(BJ) and 86.0 in r²SCAN-D4. As free-energy barriers, in ωB97M-V, 8 differences between them of over 0.2 eV (0.68 on average) were 29% off, and 100% had the right sign. So ωB97M-V missed our pass mark (tenfold, with differences under 50% off and 85% right in sign). No transition metal's rate was checked, nor the slowing at low pressure. These rates aren't in the simulation.", "Ti(N(CH3)2)3Cp": {"fastest_at_400_°C": "Ti(N(CH3)2)3Cp → Ti(CH3NCH2)(N(CH3)2)Cp + HN(CH3)2", "log10 of the calculated channels' forward rate per second at 200, 300 and 400 °C": {"ωB97M-V": [-1.6, 0.9, 2.6], "PBE0-D3(BJ)": [-0.1, 2.1, 3.7], "r²SCAN-D4": [-0.2, 2.0, 3.6], "ωB97M(2)": [-1.1, 1.2, 2.9], "CCSD(T)": [-1.4, 1.0, 2.8]}}, "N2H4": {"fastest_at_400_°C": "N2H4 → 2 NH2", "doubts": ["The total lacks N2H4 → NHNH + H2, which has no rate but may be faster."], "log10 of a ceiling on the calculated channels' forward rate per second at 200, 300 and 400 °C": {"ωB97M-V": [-16.7, -11.6, -8.0], "PBE0-D3(BJ)": [-16.1, -11.1, -7.6], "r²SCAN-D4": [-13.5, -9.0, -5.9], "ωB97M(2)": [-16.8, -11.7, -8.1], "CCSD(T)": [-15.6, -10.7, -7.3]}}}}, "simulated_growth": {"about": "Simulated every 25 °C. Growth is the metal's atoms a nm² in the last cycle, and counts from 0.15. It's unlimited, as in chemical vapour deposition, if it's over 30 or if a dose of the precursor by itself still deposits over a quarter as much after 200 to 1,900 s of it, on the shared steps, which lack any traps or routes that this cycle's add. That deposit may then still be changing, by tenfold or more. What one reactant deposits otherwise is named at about that share, and etching is a net loss of the metal. Such rates assume an endless supply of gas. Self-limited growth needn't be saturated, since the cycle may clear the residues that stop a reactant by itself. A window is where growth is self-limited, the metal's share of the deposit is within 9 at.% of the film's, the precursor doesn't go on depositing with its residues, and no foreign solid is named. One is named only if it's favoured at the end of every dose (in unlimited growth, of the precursor's), among the elements and the incomplete set of compounds, nearly all binary, that were calculated. The face also has to hold over one atom a nm² of each of its foreign elements, even if only in whole ligands, so a solid may be favoured within a window too. Of several, the one that gains most for each of its atoms is named, though another may be more stable. Wherever growth passed those tests as self-limited, up to five cycles were also run with the precursor's dose 100 times as long, and likewise with that of any co-reactant with Al or Zn. The precursor's part of a deposit is its metal, and that co-reactant's is all the rest. Unless that part was then under 4.5 atoms a nm², or under 7.5 times the usual growth, whole runs followed with the dose 10 and 100 times as long, and one that swings gives its mean. A rise from one length to the next is steep if each usual dose's length adds over 0.15 atoms a nm², and over a quarter of the usual growth. Growth doesn't count as self-limited where that part passes 45 atoms a nm² (80 for the precursor on a metal, with a co-reactant of Si or B, or with one of Al or Zn where the precursor alone deposits under 0.15) with or after a steep rise, even if it then levels off. Where the hundredfold dose gave under 45, but over 13.5 and over 22.5 times the usual growth, a dose 1,000 times as long was run too, which counts only if its own rise is steep. All those runs start from the clean face, which a longer dose can poison sooner, so a rise can be missed. The amounts are given up to 400 °C, and not for the further runs. All four functionals put every checked deposition from a halide, a carbonyl or RuO4 too far uphill, by about half of its enthalpy's mean size, so a lack of growth, or etching, may be false even where they agree.", "doubt": "On a nitride the model has only some of the states through which a real cycle may run, and the metal has to lose its halogens and organic ligands before it joins the film. That can decide the outcome, so a lack of growth may be false. What the precursor deposits by itself may be the film, or a solid that would soon cover the face, though it grows at this face's rates. The precursor's carbon has no sink in the model's main runs, so any that stays shuts the face, and limits the growth by assumption. A lack of deposition by the precursor alone, or a window's upper end, is therefore no sign that it's stable. In the other limit, if its carbon can also become graphite with no barrier, which may be too easy, the precursor alone first goes on depositing at 425 °C in rev-vdW-DF2. Only bare C atoms and chains become graphite, so any other fragments can jam the face, and delay that by over 100 K.", "rev-vdW-DF2": {"outcomes": {"50 to 300 °C": "no growth of TiN", "325 to 375 °C": "self-limited growth", "400 °C": "unlimited growth, with solid C favoured", "425 to 450 °C": "unlimited growth, with solid TiC favoured", "475 to 625 °C": "unlimited growth", "650 °C": "no growth of TiN"}, "°C": [100, 150, 200, 250, 300, 350, 400], "Ti in a cycle": [0, 0, 0, 0, 0.066, 0.32, 0.3], "N in a cycle": [0, 0, 0, 0, 0.066, 0.32, 0.3], "Ti from the precursor alone, with no sink for its carbon": [0, 0, 0, 0, 0, 0.0061, 0.11], "Ti from the precursor alone, if its residues can form solids, and its carbon graphite, with no barrier": [0, 0, 0, 0, 0, 0.0061, 0.11], "C left in broken ligands by its first dose": [0.01, 0.019, 0.03, 0.041, 0.11, 0.04, 0.13], "at_300_°C_where_the_cycles_give_no_growth": {"left_on_each_nm2": {"(Cp)*": 1.3, "Ti(N(CH3)2)CpN*": 0.29}, "most_limiting_step": "Ti(N(CH3)2)CpN* → TiCpN* + N(CH3)2*, in the dose and purge of N2H4. Its barrier on the bare face is 1.75 eV. Made ten times faster both ways, it raises the growth a few cycles later from 0.066 to 0.14, the most of 35 tried that pile up no residue. Over the last 20 of 200 more cycles the mean growth is 0.15 with that haste, and 0.066 without."}}, "r²SCAN+rVV10": {"outcomes": {"50 to 350 °C": "no growth of TiN", "375 to 550 °C": "self-limited growth", "575 to 650 °C": "unlimited growth, with solid TiC favoured"}, "°C": [100, 150, 200, 250, 300, 350, 400], "Ti in a cycle": [0, 0, 0, 0, 0.011, 0.065, 1.0], "N in a cycle": [0, 0, 0, 0, 0.011, 0.065, 1.0], "Ti from the precursor alone, with no sink for its carbon": [0, 0, 0, 0, 0, 0, 0], "Ti from the precursor alone, if its residues can form solids, and its carbon graphite, with no barrier": [0, 0, 0, 0, 0, 0, 0], "still_changing_in_the_last_cycle": "300 °C", "C left in broken ligands by its first dose": [0.24, 0.22, 0.21, 0.2, 0.17, 0.71, 3.8], "at_350_°C_where_the_cycles_give_no_growth": {"left_on_each_nm2": {"(Cp)*": 2.6, "NH*": 0.37}, "most_limiting_step": "(Cp)* + H* → CpH*, in the dose and purge of N2H4. Its barrier on the bare face is 1.11 eV. Made ten times faster both ways, it raises the growth a few cycles later from 0.065 to 0.67, the most of 41 tried that pile up no residue. Over the last 20 of 200 more cycles the mean growth is 0.67 with that haste, and 0.065 without."}}, "optB88-vdW": {"outcomes": {"50 to 300 °C": "no growth of TiN", "325 to 350 °C": "self-limited growth", "375 to 400 °C": "unlimited growth, with solid C favoured", "425 to 550 °C": "unlimited growth, with solid TiC favoured", "575 to 650 °C": "unlimited growth"}, "°C": [100, 150, 200, 250, 300, 350, 400], "Ti in a cycle": [0, 0, 0, 0.01, 0.015, 0.7, 1.3], "N in a cycle": [0, 0, 0, 0.01, 0.015, 0.7, 1.3], "Ti from the precursor alone, with no sink for its carbon": [0, 0, 0, 0, 0, 0.075, 0.73], "Ti from the precursor alone, if its residues can form solids, and its carbon graphite, with no barrier": [0, 0, 0, 0, 0, 0.075, 0.73], "still_changing_in_the_last_cycle": "275 °C", "C left in broken ligands by its first dose": [0, 0, 0.0063, 0.014, 0.17, 0.073, 0.18], "at_300_°C_where_the_cycles_give_no_growth": {"left_on_each_nm2": {"(Cp)*": 2.7, "NH*": 0.56}, "most_limiting_step": "(Cp)* + H* → CpH*, in the dose and purge of N2H4. Its barrier on the bare face is 1.01 eV. Made ten times faster both ways, it raises the growth a few cycles later from 0.015 to 0.11, the most of 40 tried that pile up no residue. Over the last 20 of 200 more cycles the mean growth is 0.12 with that haste, and 0.015 without."}}, "RPBE": {"outcomes": {"50 to 650 °C": "no growth of TiN"}, "°C": [100, 150, 200, 250, 300, 350, 400], "Ti in a cycle": [0, 0, 0, 0, 0, 0, 0], "N in a cycle": [0, 0, 0, 0, 0, 0, 0], "Ti from the precursor alone, with no sink for its carbon": [0, 0, 0, 0, 0, 0, 0], "Ti from the precursor alone, if its residues can form solids, and its carbon graphite, with no barrier": [0, 0, 0, 0, 0, 0, 0], "C left in broken ligands by its first dose": [0, 0, 0, 0, 0, 0, 0], "at_400_°C_where_the_cycles_give_no_growth": {"left_on_each_nm2": {"NH*": 0.14}}}, "rev-vdW-DF2, if every adsorbate crowds every other": {"50 to 300 °C": "no growth of TiN", "325 to 375 °C": "self-limited growth", "400 °C": "unlimited growth, with solid C favoured", "425 to 450 °C": "unlimited growth, with solid TiC favoured", "475 to 600 °C": "unlimited growth", "625 to 650 °C": "no growth of TiN"}}, "one_simulated_cycle": {"about": "Cycle 11 of rev-vdW-DF2's simulation at 350 °C, on each nm². Only the largest amounts are given.", "doses": [{"dose": "Ti(N(CH3)2)3Cp", "gases_given_off_less_taken_up": {"CH3NCH2(g)": 0.64, "Ti(N(CH3)2)3Cp(g)": -0.32, "CpH(g)": 0.23, "H2(g)": 0.21}, "left_after_its_purge": {"Ti(N(CH3)2)(Cp)*": 0.31, "(Cp)*": 0.22}, "change_in_solids": {}}, {"dose": "N2H4", "gases_given_off_less_taken_up": {"NH3(g)": 4800000, "N2H4(g)": -3600000, "N2(g)": 1200000, "NHNH(g)": 5300, "HN(CH3)2(g)": 0.29, "CpH(g)": 0.085, "H2(g)": 0.024}, "left_after_its_purge": {"(Cp)*": 0.45}, "change_in_solids": {"TiN(s)": 0.32}}]}, "simulated_window_up_to_400_°C": {"rev-vdW-DF2": "325 to 375 °C", "r²SCAN+rVV10": "375 to 400 °C", "optB88-vdW": "325 to 350 °C", "RPBE": "none", "agreement": "The functionals disagree on whether there is one.", "rev-vdW-DF2, if every adsorbate crowds every other": "325 to 375 °C", "rev-vdW-DF2, if the steps whose tops weren't found have no barrier": "325 to 375 °C", "what the precursor's own deposition leaves of each window if its carbon can also become graphite with no barrier": {"rev-vdW-DF2": "325 to 375 °C", "r²SCAN+rVV10": "375 to 400 °C", "optB88-vdW": "325 to 350 °C"}, "caveat": "Within rev-vdW-DF2's window, a long dose of the precursor by itself favours solid TiC. It might go on decomposing on that solid, which the model can't show, so a real window may end far lower.", "solids_within_a_cycle": "At 350 °C rev-vdW-DF2 favours solid C after Ti(N(CH3)2)3Cp, by 0.66 eV an atom. The model keeps such atoms on top, for another dose to remove, so a real film may be less pure, or that solid."}}